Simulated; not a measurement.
{"formula": "C9H12O4", "space_group": "P-1", "property": "effective masses", "method": {"name": "r²SCAN+rVV10 without spin–orbit coupling or phonons, as the bare bands' conductivity masses, averaged over each edge's carriers at 300 K", "program": "The DFT code and BoltzTraP2 26.3.1"}, "notes": ["A carrier's mass is the harmonic mean over directions.", "The distance to the next band is the least at one k-point, among the states within 0.1 eV of the edge.", "Values are capped at 50 mₑ. A heavier mass is only rough, and the interpolation's noise can make it far too light.", "Coordinates of k are in the reciprocal axes of the conventional cell.", "The remaining notes are on the crystal's structure and ground state.", "In a crystal of molecules, the gap in r²SCAN+rVV10 was typically 35 to 45% narrower than by G₀W₀ in our tests."], "structure": {"cell": {"a": 6.421, "b": 6.846, "c": 10.689, "alpha": 75.34, "beta": 85.48, "gamma": 71.15}, "sites": [["C", "2i", 0.0326, 0.4143, 0.2242], ["C", "2i", 0.0526, 0.4164, 0.7018], ["C", "2i", 0.0661, 0.7631, 0.7373], ["C", "2i", 0.1783, 0.4263, 0.1291], ["C", "2i", 0.3057, 0.3265, 0.7066], ["C", "2i", 0.3166, 0.671, 0.7492], ["C", "2i", 0.3883, 0.1845, 0.6122], ["C", "2i", 0.3899, 0.1858, 0.8398], ["C", "2i", 0.4076, 0.5088, 0.6678], ["H", "2i", -0.0193, 0.2882, 0.7364], ["H", "2i", 0.0004, 0.878, 0.7965], ["H", "2i", 0.0072, 0.4873, 0.5999], ["H", "2i", 0.0245, 0.8479, 0.6361], ["H", "2i", 0.2422, 0.5596, 0.1011], ["H", "2i", 0.2374, 0.3017, 0.0773], ["H", "2i", 0.3462, 0.9605, 0.9753], ["H", "2i", 0.3631, 0.5967, 0.8505], ["H", "2i", 0.3933, 0.7961, 0.7182], ["H", "2i", 0.365, 0.5875, 0.5662], ["H", "2i", 0.3541, 0.0201, 0.4349], ["H", "2i", 0.4135, 0.5565, 0.3242], ["O", "2i", 0.2704, 0.1765, 0.53], ["O", "2i", 0.2776, 0.0556, 0.8901], ["O", "2i", 0.4017, 0.9239, 0.3731], ["O", "2i", 0.4495, 0.808, 0.1082]], "relaxed_in": "r²SCAN+rVV10", "starting_structure": "a measured one from the Crystallography Open Database"}, "values": {"electron_mass_mₑ": 4.7, "electron_masses_by_direction_mₑ": {"at 5° from c": 2.2, "at 18° from the normal to the bc plane": 7.3, "at 24° from [110]": 24}, "electron_density_of_states_mass_mₑ": 5.5, "effective_density_of_conduction_states_at_300_K_per_cm3": 3.2e+20, "conduction_bottom_at": "zone-boundary point k = (0.5, 0.5, 0)", "distance_to_the_next_conduction_band_eV": 0.14, "hole_mass_mₑ": 5.5, "hole_masses_by_direction_mₑ": {"along a": 2.9, "at 6° from c": 5.0, "normal to the ac plane": "over 50"}, "hole_density_of_states_mass_mₑ": 6.3, "effective_density_of_valence_states_at_300_K_per_cm3": 4e+20, "valence_top_at": "Γ", "distance_to_the_next_valence_band_eV": 0.38}, "ground_state": {"method": "r²SCAN+rVV10", "program": "dft", "energy_above_hull_meV_per_atom": 150, "magnetic_order": "none"}, "notes_on_the_results": {"notes": ["Holes, whose edge lies at Γ: 2.94 mₑ along a, 4.97 at 6° from c and 150 normal to the ac plane, with a harmonic mean of 5.48. Their density-of-states mass, with all bands and valleys, is 6.34 mₑ. At the edge's own wavevector, the next band lies 0.54 eV lower. Among the states within 0.1 eV of the edge, that vertical distance falls to about 0.38 eV.", "The remaining notes are on the crystal's structure and ground state.", "Its volume ends 9% smaller than in the measured structure from which it began. The calculation leaves out thermal and zero-point expansion."], "on_the_method": {"known_error": "We have no test on crystals of molecules or on bands as narrow as its electrons' and holes', whose masses depend strongly on the functional, and whose real carriers often hop as small polarons."}}, "run_times": {"this_property": ["r²SCAN+rVV10 single point with band energies, 5 runs (50 atoms, 24 k-points): from 14 s (bands at 71 k-points) to 29 s (bands at 320 k-points) on 16 vCPUs (AMD EPYC), summing to 1.9 min.", "BoltzTraP2, band interpolation and Boltzmann transport (50 atoms, 4 bands, 568 irreducible k-points): 5 s on 4 vCPUs (AMD EPYC).", "Together these used 30 vCPU-minutes."]}}